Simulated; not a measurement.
{"formula": "K11Cd2Sb5", "space_group": "P-1", "property": "electric field gradients and quadrupole couplings", "method": {"name": "r²SCAN+rVV10", "program": "dft", "known_error": "In our tests on 74 crystals, 83 quadrupole couplings of various elements lay typically 10% from the measured ones, and within 25% four times in five, though small ones can be far off."}, "notes": ["The gradients are for atoms at rest. Vzz is the tensor's principal value of largest size. A coupling is the size of eQVzz/h, for the isotope's tabulated quadrupole moment Q (Stone, IAEA, INDC(NDS)-0833, 2021). A site's number counts its element's sites in the structure's order.", "Spin–orbit coupling is left out, which can move the gradients at and beside Sb. In our tests it moved some heavy elements' by next to nothing, and Bi's in Bi₂Se₃ by over half.", "The remaining notes are on the crystal's structure and ground state.", "Without spin–orbit coupling, a narrow gap in r²SCAN+rVV10 of a compound of Sb, Te, Hg or Tl can be too wide as well as too narrow."], "caution": "Some of these results are doubtful; see the notes after them.", "structure": {"cell": {"a": 9.869, "b": 11.942, "c": 12.773, "alpha": 103.54, "beta": 97.24, "gamma": 107.61}, "sites": [["K", "2i", 0.054, 0.2069, 0.2668], ["K", "2i", 0.126, 0.4067, 0.0169], ["K", "2i", 0.1428, 0.9245, 0.0362], ["K", "2i", 0.2058, 0.0594, 0.5711], ["K", "2i", 0.2057, 0.5785, 0.5703], ["K", "2i", 0.3056, 0.3945, 0.776], ["K", "2i", 0.3428, 0.9082, 0.7839], ["K", "2i", 0.3663, 0.8262, 0.4404], ["K", "2i", 0.365, 0.334, 0.469], ["K", "2i", 0.3958, 0.7508, 0.1415], ["K", "2i", 0.4157, 0.2712, 0.1351], ["Cd", "2i", 0.0543, 0.5429, 0.2824], ["Cd", "2i", 0.0539, 0.8752, 0.2859], ["Sb", "2i", 0.0004, 0.2641, 0.5518], ["Sb", "2i", 0.1899, 0.1318, 0.8655], ["Sb", "2i", 0.1915, 0.6472, 0.8661], ["Sb", "2i", 0.3389, 0.5275, 0.2997], ["Sb", "2i", 0.3403, 0.0442, 0.308]], "relaxed_in": "r²SCAN+rVV10", "starting_structure": "a calculated one from the Materials Project"}, "values": {"sites": {"K1": {"Vzz_1e21_V_per_m2": -2.01, "asymmetry": 0.27, "isotope": "39K", "quadrupole_coupling_size_MHz": 2.94, "highest_NQR_line_MHz": 1.49}, "K2": {"Vzz_1e21_V_per_m2": -0.93, "asymmetry": 0.57, "isotope": "39K", "quadrupole_coupling_size_MHz": 1.35, "highest_NQR_line_MHz": 0.712}, "K3": {"Vzz_1e21_V_per_m2": -1.25, "asymmetry": 0.34, "isotope": "39K", "quadrupole_coupling_size_MHz": 1.82, "highest_NQR_line_MHz": 0.928}, "K4": {"Vzz_1e21_V_per_m2": -2.51, "asymmetry": 0.82, "isotope": "39K", "quadrupole_coupling_size_MHz": 3.65, "highest_NQR_line_MHz": 2.02}, "K5": {"Vzz_1e21_V_per_m2": -2.4, "asymmetry": 0.89, "isotope": "39K", "quadrupole_coupling_size_MHz": 3.5, "highest_NQR_line_MHz": 1.97}, "K6": {"Vzz_1e21_V_per_m2": 1.56, "asymmetry": 0.61, "isotope": "39K", "quadrupole_coupling_size_MHz": 2.27, "highest_NQR_line_MHz": 1.2}, "K7": {"Vzz_1e21_V_per_m2": 3.56, "asymmetry": 0.17, "isotope": "39K", "quadrupole_coupling_size_MHz": 5.19, "highest_NQR_line_MHz": 2.61}, "K8": {"Vzz_1e21_V_per_m2": 1.76, "asymmetry": 0.15, "isotope": "39K", "quadrupole_coupling_size_MHz": 2.56, "highest_NQR_line_MHz": 1.28}, "K9": {"Vzz_1e21_V_per_m2": 1.03, "asymmetry": 0.21, "isotope": "39K", "quadrupole_coupling_size_MHz": 1.51, "highest_NQR_line_MHz": 0.759}, "K10": {"Vzz_1e21_V_per_m2": -0.69, "asymmetry": 0.63, "isotope": "39K", "quadrupole_coupling_size_MHz": 1.01, "highest_NQR_line_MHz": 0.535}, "K11": {"Vzz_1e21_V_per_m2": 0.7, "asymmetry": 0.37, "isotope": "39K", "quadrupole_coupling_size_MHz": 1.02, "highest_NQR_line_MHz": 0.521}, "Cd1": {"Vzz_1e21_V_per_m2": 20.6, "asymmetry": 0.27}, "Cd2": {"Vzz_1e21_V_per_m2": 20.7, "asymmetry": 0.22}, "Sb1": {"Vzz_1e21_V_per_m2": -20.0, "asymmetry": 0.36, "Vzz_axis": "at 88° to its shortest bond (to Cd)", "isotope": "121Sb", "quadrupole_coupling_size_MHz": 263, "highest_NQR_line_MHz": 77.0}, "Sb2": {"Vzz_1e21_V_per_m2": 17.3, "asymmetry": 0.39, "Vzz_axis": "towards a neighbouring Cd", "isotope": "121Sb", "quadrupole_coupling_size_MHz": 228, "highest_NQR_line_MHz": 66.5}, "Sb3": {"Vzz_1e21_V_per_m2": 16.6, "asymmetry": 0.45, "Vzz_axis": "towards a neighbouring Cd", "isotope": "121Sb", "quadrupole_coupling_size_MHz": 217, "highest_NQR_line_MHz": 62.8}, "Sb4": {"Vzz_1e21_V_per_m2": 16.6, "asymmetry": 0.51, "Vzz_axis": "towards a neighbouring Cd", "isotope": "121Sb", "quadrupole_coupling_size_MHz": 219, "highest_NQR_line_MHz": 62.7}, "Sb5": {"Vzz_1e21_V_per_m2": 16.6, "asymmetry": 0.48, "Vzz_axis": "towards a neighbouring Cd", "isotope": "121Sb", "quadrupole_coupling_size_MHz": 218, "highest_NQR_line_MHz": 62.7}}}, "ground_state": {"method": "r²SCAN+rVV10", "program": "dft", "energy_above_hull_meV_per_atom": 0, "magnetic_order": "none"}, "notes_on_the_results": {"notes": ["By Löwdin's projections, Sb1's p orbital along the axis of Vzz holds 1.69 electrons, and the two across it 1.51 each on average; Sb2's p orbital along the axis of Vzz holds 1.46 electrons, and the two across it 1.64 each on average; Sb4's p orbital along the axis of Vzz holds 1.47 electrons, and the two across it 1.64 each on average. These counts move charge from anions to cations, so they compare only between sites with like neighbours, and to about 0.03 electron. In our tests an imbalance of under 0.2 electron followed the gradient poorly.", "Where the asymmetry is near 1, Vzz's sign and axis say little."]}, "run_times": {"this_property": ["r²SCAN+rVV10 single point with electric field gradients (36 atoms, 36 k-points): 73 s on 16 vCPUs (AMD EPYC).", "r²SCAN+rVV10 single point (36 atoms, 36 k-points): 2.0 min on 16 vCPUs (AMD EPYC).", "Together these used 52 vCPU-minutes."]}}